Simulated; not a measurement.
{"formula": "La2Co5B4", "space_group": "Fmmm", "property": "magnetic moments under pressure", "method": {"name": "r²SCAN, from cells of slightly less and more volume with the shape and atoms relaxed, at 0 K", "program": "dft", "known_error": "In our tests of r²SCAN on three strongly magnetic metals, the net moment's fall with pressure was within 12% of the measured one in two of them, but three times too small in YFe₂, and in 29 crystals whose d ln m/d ln V was 1 or more, another meta-GGA found no magnetic order in half, and typically differed by a factor of two in the rest."}, "notes": ["The remaining notes are on the crystal's structure and ground state.", "r²SCAN puts the magnetic metals Cr, Fe and Co too low in energy beside many of their compounds, so one that has been made can seem unstable, most of all where that element is among its competing phases.", "r²SCAN can give a metal moments that are too large, or that the real one lacks, and can choose the wrong order."], "structure": {"cell": {"a": 5.166, "b": 9.707, "c": 10.552}, "sites": [["La", "8i", 0, 0, 0.3553], ["Co", "4a", 0, 0, 0], ["Co", "8e", 0.25, 0.25, 0], ["Co", "8f", 0.25, 0.25, 0.25], ["B", "16m", 0, 0.1662, 0.1258]], "relaxed_in": "r²SCAN", "starting_structure": "a calculated one from the Alexandria database"}, "values": {"log_moment_slope_with_log_volume": 4.5, "hydrostatic_bulk_modulus_GPa": 174}, "ground_state": {"method": "r²SCAN", "program": "dft", "energy_above_hull_meV_per_atom": 46, "magnetic_order": "ferromagnetic"}, "notes_on_the_results": {"notes": ["With 2% less and more volume (steps of 0.02 in ln V), and the shape and atoms relaxed, in the same magnetic order, the pressure changes by +3.62 and −3.33 GPa, which is a bulk modulus of 174 GPa. Each 1% of volume changes a by 0.30%, b by 0.43% and c by 0.27%.", "The integral of the spin density's size, which is 0.17 μB per atom, changes by −8.77% when squeezed and by +9.24% when stretched, so d ln m/d ln V is 4.50. The net moment changes by −0.017 and +0.017 μB per formula unit."]}, "run_times": {"this_property": ["r²SCAN relaxation in a fixed cell, 6 runs (11 atoms, 768 k-points, spin-polarised): from 32 s (2 steps) to 47 s (4 steps) on 16 vCPUs (AMD EPYC), summing to 3.7 min."]}}